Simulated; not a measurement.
{"formula": "Zr2TiGa2", "space_group": "Immm", "property": "Bader charges", "method": {"name": "r²SCAN, with Bader's analysis of the density", "program": "our DFT code", "known_error": "In our tests on over 100 crystals, our DFT code's and VASP's mean charges of an element differed by 0.01 e in the median, and by about 0.3 e at most, in perchlorates, where our DFT code's match a calculation with all the electrons."}, "notes": ["A Bader charge is not an oxidation state: in a salt it's usually smaller, and in an alloy it also counts how the atoms share the space.", "Our own script averages the atoms' charges, and gives any maximum of the density on a bond between two like atoms of a non-metal or metalloid to those atoms.", "Electrons between the atoms, as in an electride, count as an atom's unless the density has a maximum there."], "caution": "The crystal's structure or ground state is in some doubt; see the notes after the results.", "structure": {"cell": {"a": 3.896, "b": 5.849, "c": 8.367}, "sites": [["Zr", "4i", 0, 0, 0.2892], ["Ti", "2b", 0, 0.5, 0.5], ["Ga", "4g", 0, 0.2887, 0]], "relaxed_in": "r²SCAN", "starting_structure": "a calculated one from the Alexandria database"}, "values": {"mean_charges_e": {"Zr": 1.21, "Ti": 0.77, "Ga": -1.59}, "mean_basin_volumes_Å3": {"Zr": 17.6, "Ti": 14.5, "Ga": 22.9}}, "ground_state": {"method": "r²SCAN", "program": "our DFT code", "energy_above_hull_meV_per_atom": 68, "magnetic_order": "antiferromagnetic", "kind_of_order_is_decided_in_this_method": false}, "notes_on_the_results": {"notes": ["The remaining notes are on the crystal's structure and ground state.", "Another structure of this formula, one from Alexandria in space group P4/mbm, lies 64 meV per atom below the crystal.", "The magnetic order is undecided, since the lowest states are too close to rank with confidence. Only some starts reach its moments, and DFT often gives such a metal moments that the real one lacks, so this one's may not be real."]}, "run_times": {"this_property": ["Our DFT code, r²SCAN single point with Bader charges (10 atoms, 432 k-points, spin-polarised): 60 s on 16 vCPUs (Intel Xeon)."]}}